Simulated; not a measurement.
{"formula": "KAu4In6", "space_group": "P-6m2", "property": "electric field gradients and quadrupole couplings", "method": {"name": "r²SCAN", "program": "dft", "known_error": "In our tests on 74 crystals, 83 quadrupole couplings of various elements lay typically 10% from the measured ones, and within 25% four times in five, though small ones can be far off."}, "notes": ["Spin–orbit coupling is left out, which can move the gradients at and beside Au and In. In our tests it moved some heavy elements' by next to nothing, and Bi's in Bi₂Se₃ by over half."], "caution": "Some of these results are doubtful; see the notes after them.", "values": {"sites": null}, "structure": {"cell": {"a": 8.132, "c": 4.477}, "sites": [["K", "1a", 0, 0, 0], ["Au", "1c", "1/3", "2/3", 0], ["Au", "3k", 0.7963, 0.2037, 0.5], ["In", "3j", 0.5345, 0.4655, 0], ["In", "3k", 0.1959, 0.8041, 0.5]], "relaxed_in": "r²SCAN", "starting_structure": "a measured one from the Crystallography Open Database"}, "ground_state": {"method": "r²SCAN", "program": "dft", "energy_above_hull_meV_per_atom": 7, "magnetic_order": "none"}, "notes_on_the_results": {"notes": ["The gradients are for atoms at rest. Vzz is the tensor's principal value of largest size, in 10²¹ V/m², and η its asymmetry. C_Q is the size of eQVzz/h, for ¹⁹⁷Au, which has spin 3/2 and Q = +547 mb (Stone, IAEA, INDC(NDS)-0833, 2021). A site's number counts its element's sites in the structure's order. None is given as a value, since a gradient at Au didn't settle.", "The gradient at Au1 didn't settle, since its Vzz of about −3.16 changes by 0.83 on a coarser mesh of k-points.", "At Au2, Vzz = +4.74 at right angles to c and η = 0.78, so ¹⁹⁷Au has C_Q = 62.8 MHz and its NQR line at 34.4 MHz. A coarser mesh of k-points changes it by 12%.", "By Löwdin's projections, Au2's d orbitals hold 9.67 electrons, and dxy + dx²−y² − (dxz + dyz)/2 − dz² is −0.05, with z along the axis of Vzz. These counts move charge from anions to cations, so they compare only between sites with like neighbours, and to about 0.03 electron. A positive imbalance makes Vzz more positive, but uneven p orbitals, which aren't counted, often outweigh it.", "Vzz at other sites: K −0.76, In1 +3.90, In2 +4.06.", "At another element's site that isn't called unsure, a coarser mesh of k-points may change the gradient by up to a quarter, or by 0.04 × 10²¹ V/m² where it is small."]}, "run_times": {"this_property": ["r²SCAN single point with electric field gradients (11 atoms, 896 k-points, 800 eV cutoff): 47 s on 16 vCPUs (AMD EPYC).", "r²SCAN single point with electric field gradients (11 atoms, 396 k-points, 800 eV cutoff): 84 s on 4 vCPUs (AMD EPYC).", "r²SCAN single point (11 atoms, 396 k-points): 40 s on 4 vCPUs (AMD EPYC).", "Together these used 21 vCPU-minutes."]}}